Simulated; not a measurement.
{"formula": "MgZn7O8", "space_group": "Cm", "property": "core-level binding energy in X-ray photoemission", "of": {"line": "Zn 2p3/2"}, "method": {"name": "HSE06 without the valence electrons' spin–orbit coupling, with a core electron taken out of one atom in a supercell of 64 atoms, and the valence electrons relaxed (ΔSCF)", "program": "dft", "known_error": "In our tests without moments, this calculation in HSE06 put 15 measured lines of elements past Ti too low by 0.4 to 2.8 eV, so only differences between one element's crystals should be set against measurements."}, "notes": ["The hole leaves the supercell charged. The DFT code adds 0.56 eV for its periodic images, with the electrons' permittivity of 4.0 to 4.1 that it gives in r²SCAN.", "Counted from the valence band's top, an energy tells as much of that top as of the atom's charge, and a spectrum that is counted from the Fermi level would lie higher.", "The sites of Zn are numbered as the structure lists them, and a value without a site is the mean over its atoms.", "The energies are the calculation's own, with no measured line to set their scale. In the supercell, the DFT code's search for a lower state of the electrons was off. Satellites, vibrations and surfaces are left out.", "The remaining notes are on the crystal's structure and ground state.", "The gap of an oxide of Zn, Cd, In or tetravalent Sn in r²SCAN is often half the real one."], "values": {"binding_energy_from_the_valence_band_top_eV": 1016.44, "binding_energy_from_the_valence_band_top_by_site_eV": {"Zn1": 1016.43, "Zn2": 1016.45, "Zn3": 1016.42, "Zn4": 1016.44, "Zn5": 1016.44}, "counted_from": "the valence band's top"}, "structure": {"cell": {"a": 10.398, "b": 6.478, "c": 7.649, "beta": 132.82}, "sites": [["Mg", "2a", 0, 0, 0], ["Zn", "2a", 0.0854, 0, 0.6678], ["Zn", "2a", 0.5023, 0, 0.0019], ["Zn", "2a", 0.5832, 0, 0.6656], ["Zn", "4b", 0.2499, 0.2514, 0.4994], ["Zn", "4b", 0.3349, 0.2482, 0.167], ["O", "2a", 0.1894, 0, 0.9999], ["O", "2a", 0.2754, 0, 0.6672], ["O", "2a", 0.6926, 0, 0.0006], ["O", "2a", 0.775, 0, 0.6682], ["O", "4b", 0.0245, 0.2493, 0.166], ["O", "4b", 0.441, 0.2505, 0.5001]], "relaxed_in": "r²SCAN", "starting_structure": "an ordered model of a disordered alloy, made by putting other elements into a structure from the Materials Project or the Crystallography Open Database and relaxing it with the learned potential PET-OMat"}, "ground_state": {"method": "r²SCAN", "program": "dft", "energy_above_hull_meV_per_atom": 12, "magnetic_order": "none"}, "notes_on_the_results": {"notes": ["The same calculation in plain r²SCAN gives a mean of 1022.59 eV. Part of that difference is the core's own, and alike in all of the element's crystals."]}, "run_times": {"this_property": ["HSE06 single point (16 atoms, 32 k-points): 28 s on 16 vCPUs (AMD EPYC).", "r²SCAN DFPT permittivity and Born charges with their ground state (16 atoms, 100 k-points, further k-points of its own for the field's response): 2.1 min on 16 vCPUs (AMD EPYC).", "pydefect, image-charge correction: 2 s on 4 vCPUs (Intel Xeon).", "HSE06 ΔSCF core-level binding energy from a ground state and a spin-polarised core-hole run, 5 runs (64 atoms, 2×2×2 k-mesh): 12 to 24 min each on 32 vCPUs (AMD EPYC), summing to 84 min.", "r²SCAN single point (16 atoms, 32 k-points): 9 s on 4 vCPUs (AMD EPYC).", "r²SCAN ΔSCF core-level binding energy from a ground state and a spin-polarised core-hole run, 5 runs (64 atoms, 2×2×2 k-mesh): 54 to 74 s each on 16 vCPUs (AMD EPYC), summing to 5.6 min.", "Together these used 47 vCPU-hours."]}}